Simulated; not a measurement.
{"formula": "BaIn3Ga", "space_group": "I4mm", "property": "electric field gradients and quadrupole couplings", "method": {"name": "r²SCAN", "program": "dft", "known_error": "In our tests on 74 crystals, 83 quadrupole couplings of various elements lay typically 10% from the measured ones, and within 25% four times in five, though small ones can be far off."}, "notes": ["The gradients are for atoms at rest. Vzz is the tensor's principal value of largest size. A coupling is the size of eQVzz/h, for the isotope's tabulated quadrupole moment Q (Stone, IAEA, INDC(NDS)-0833, 2021). A site's number counts its element's sites in the structure's order.", "Spin–orbit coupling is left out, which can move the gradients at and beside In. In our tests it moved some heavy elements' by next to nothing, and Bi's in Bi₂Se₃ by over half.", "At Ba, In1 and In2, a coarser mesh of k-points may change the gradient by up to a quarter, or by 0.04 × 10²¹ V/m² where it is small."], "structure": {"cell": {"a": 4.898, "c": 11.709}, "sites": [["Ba", "2a", 0, 0, 0], ["In", "2a", 0, 0, 0.3865], ["In", "4b", 0, 0.5, 0.2424], ["Ga", "2a", 0, 0, 0.6168]], "relaxed_in": "r²SCAN", "starting_structure": "a calculated one from the Alexandria database"}, "values": {"sites": {"Ba": {"Vzz_1e21_V_per_m2": 3.26, "asymmetry": 0.0, "isotope": "137Ba", "quadrupole_coupling_size_MHz": 18.6, "highest_NQR_line_MHz": 9.3}, "In1": {"Vzz_1e21_V_per_m2": -2.95, "asymmetry": 0.0, "isotope": "115In", "quadrupole_coupling_size_MHz": 55.1, "highest_NQR_line_MHz": 9.19}, "In2": {"Vzz_1e21_V_per_m2": -9.95, "asymmetry": 0.06, "isotope": "115In", "quadrupole_coupling_size_MHz": 186, "highest_NQR_line_MHz": 30.9}, "Ga": {"Vzz_1e21_V_per_m2": -1.2, "asymmetry": 0.0, "Vzz_axis": "along c (towards a neighbouring In)", "isotope": "69Ga", "quadrupole_coupling_size_MHz": 4.96, "highest_NQR_line_MHz": 2.48}}}, "ground_state": {"method": "r²SCAN", "program": "dft", "energy_above_hull_meV_per_atom": 8, "magnetic_order": "none"}, "notes_on_the_results": {"notes": ["By Löwdin's projections, Ga's p orbital along the axis of Vzz holds 0.75 electrons, and the two across it 0.74 each on average. These counts move charge from anions to cations, so they compare only between sites with like neighbours, and to about 0.03 electron. In our tests an imbalance of under 0.2 electron followed the gradient poorly."]}, "run_times": {"this_property": ["r²SCAN single point with electric field gradients (5 atoms, 3,087 k-points): 11 s on 16 vCPUs (AMD EPYC).", "r²SCAN single point with electric field gradients (5 atoms, 1,600 k-points): 57 s on 4 vCPUs (Intel Xeon).", "r²SCAN single point (5 atoms, 600 k-points): 35 s on 4 vCPUs (Intel Xeon).", "Together these used 9.1 vCPU-minutes."]}}